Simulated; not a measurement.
{"formula": "SrPd2Bi", "space_group": "R-3m", "property": "plasma frequency and Fermi velocity", "method": {"name": "r²SCAN+rVV10", "program": "The DFT code and BoltzTraP2 26.3.1", "known_error": "In our tests on 28 metals, its plasma frequencies missed the measured ones by 13% in the median and were mostly too high, most of all in the magnets Fe and FeSn, at 1.7 and 2.6 times the measured."}, "notes": ["BoltzTraP2 interpolated the bands from 264 irreducible k-points. The sums over the Fermi surface are at 300 K, without spin–orbit coupling. The plasma frequency is Drude's, unscreened. All electrons are taken to have one mean free path λ, which isn't calculated. Correlations that make electrons heavier are left out."], "caution": "The crystal's structure or ground state is in some doubt; see the notes after the results.", "values": {"plasma_frequency_eV": 4.61, "rms_fermi_velocity_1e5_m_per_s": 6.06, "resistivity_times_mean_free_path_1e-16_ohm_m2": 15.9, "lowest_plasma_frequency_eV": 2.01, "highest_plasma_frequency_eV": 5.46, "resistivity_times_mean_free_path_along_best_axis_1e-16_ohm_m2": 11.9, "resistivity_times_mean_free_path_along_worst_axis_1e-16_ohm_m2": 48.9}, "structure": {"cell": {"a": 4.718, "c": 15.21}, "sites": [["Sr", "3a", 0, 0, 0], ["Pd", "6c", 0, 0, 0.2008], ["Bi", "3b", 0, 0, 0.5]], "relaxed_in": "r²SCAN+rVV10", "starting_structure": "a calculated one from the Alexandria database"}, "ground_state": {"method": "r²SCAN+rVV10", "program": "dft", "energy_above_hull_meV_per_atom": 73, "magnetic_order": "none"}, "notes_on_the_results": {"notes": ["The plasma frequency is 5.46 eV in the ab plane and 2.01 along c, with a root mean square of 4.61. On their own k-mesh, these sums have 0.54 states per eV and atom at the Fermi level.", "The resistivity times λ is 11.9 × 10⁻¹⁶ Ω m² in the ab plane and 48.9 along c, with a harmonic mean of 15.9.", "The remaining notes are on the crystal's structure and ground state.", "The crystal lies 73 meV per atom above another structure of this formula, one built by analogy with a form of SrPd₂Ge, in space group Pna2_1."]}, "run_times": {"this_property": ["r²SCAN+rVV10 single point with band energies, 2 runs (4 atoms, 675 k-points): 10 s (bands at 94 k-points) and 15 s (bands at 264 k-points) on 4 vCPUs (AMD EPYC).", "r²SCAN+rVV10 single point with band energies (4 atoms, 675 k-points, bands at 320 k-points): 11 s on 16 vCPUs (Intel Xeon).", "BoltzTraP2, band interpolation and Boltzmann transport, 2 runs (4 atoms, 3 bands): 6 s (94 irreducible k-points) and 6 s (264 irreducible k-points) on 4 vCPUs (AMD EPYC).", "Together these used 5.4 vCPU-minutes."]}}